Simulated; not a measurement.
{"formula": "BaIn2As2", "space_group": "P2/m", "property": "Seebeck coefficient against doping and temperature", "of": {"carriers": "holes"}, "method": {"name": "Boltzmann equation at a constant relaxation time, on HSE06's bands with spin–orbit coupling, as our own script fitted them to its levels and r²SCAN's", "program": "The DFT code and BoltzTraP2 26.3.1", "known_error": "In our tests on 16 doped crystals with gaps under 1 eV in r²SCAN, it missed 66 measured coefficients by 20 μV/K in the median, and nine in ten by under 70. Our checks add no k-points between the lines that a note describes, so a value can occasionally be off by several times what they show, above all where many bands cross near an edge, as in a supercell."}, "notes": ["Each mass is that of one parabolic band with as many holes and the same conductivity or Seebeck coefficient. Those are of the holes alone, and count the undoped crystal's own among them.", "The values without an axis are for grains of all orientations side by side. In so low a symmetry the axes are the conductivity's principal ones, which are found anew at each doping and temperature.", "While one sign of carrier conducts, the coefficient depends on how the relaxation time changes with energy, and not on its length. The second set of values has scattering in proportion to the density of states, which in doped crystals missed measurements by more, nearly always falling short, and sometimes had the wrong sign.", "The highest power factor is sought among the dopings of 10¹⁷ to 10²¹ per cm³ that give the coefficient the carriers' own sign, and leave the Fermi level within 0.5 eV of the gap.", "Doping only moves the Fermi level in the static crystal's bands, which is crude at 10²¹ per cm³. Phonon drag and polarons are left out, and whether the crystal can be so doped or so heated isn't calculated."], "caution": "Some of these results are doubtful; see the notes after them.", "structure": {"cell": {"a": 10.304, "b": 4.31, "c": 13.369, "beta": 95.61}, "sites": [["Ba", "1a", 0, 0, 0], ["Ba", "1g", 0.5, 0, 0.5], ["Ba", "2n", 0.1855, 0.5, 0.2859], ["In", "2m", 0.1157, 0, 0.569], ["In", "2m", 0.3936, 0, 0.0582], ["In", "2n", 0.2023, 0.5, 0.833], ["In", "2n", 0.4125, 0.5, 0.7231], ["As", "2m", 0.0558, 0, 0.7639], ["As", "2m", 0.4274, 0, 0.2611], ["As", "2n", 0.2333, 0.5, 0.0347], ["As", "2n", 0.2702, 0.5, 0.5376]], "relaxed_in": "r²SCAN+rVV10", "starting_structure": "a calculated one from the Open Quantum Materials Database"}, "values": {"net_doping_per_cm3": [1e+18, 1e+19, 1e+20, 1e+21], "seebeck_coefficient_microvolt_per_K": {"300 K": [391, 209, 73, null], "600 K": [495, 301, 127, 48], "900 K": [353, 354, 173, 66]}, "seebeck_coefficient_with_scattering_by_density_of_states_microvolt_per_K": {"300 K": [311, 133, 58, null], "600 K": [422, 238, 91, -15], "900 K": [-87, 281, 120, -11]}, "seebeck_coefficient_by_axis_microvolt_per_K": {"best conducting": {"300 K": [384, 201, 64, null], "600 K": [483, 289, 116, 34], "900 K": [414, 341, 160, 48]}, "second": {"300 K": [422, 239, 87, null], "600 K": [521, 327, 141, 52], "900 K": [283, 371, 185, 74]}, "third": {"300 K": [373, 196, 87, null], "600 K": [504, 315, 150, 83], "900 K": [226, 382, 210, 107]}}, "conductivity_over_relaxation_time_1e18_per_ohm_m_s": {"300 K": [0.082, 0.76, 5.8, null], "600 K": [0.065, 0.63, 5.5, 34], "900 K": [0.073, 0.56, 5.1, 32]}, "conductivity_over_relaxation_time_by_axis_1e18_per_ohm_m_s": {"best conducting": {"300 K": [0.17, 1.6, 11, null], "600 K": [0.13, 1.2, 9.9, 51], "900 K": [0.13, 1.0, 8.9, 47]}, "second": {"300 K": [0.052, 0.52, 5.4, null], "600 K": [0.052, 0.52, 5.2, 37], "900 K": [0.071, 0.51, 5.0, 35]}, "third": {"300 K": [0.018, 0.16, 1.2, null], "600 K": [0.014, 0.14, 1.3, 15], "900 K": [0.021, 0.14, 1.3, 15]}}, "undoped_seebeck_coefficient_microvolt_per_K": {"300 K": -530, "600 K": -299, "900 K": -206}, "undoped_seebeck_coefficient_with_scattering_by_density_of_states_microvolt_per_K": {"300 K": -1052, "600 K": -556, "900 K": -375}, "undoped_seebeck_coefficient_by_axis_microvolt_per_K": {"best conducting": {"300 K": -222, "600 K": -152, "900 K": -94}, "second": {"300 K": -846, "600 K": -433, "900 K": -302}, "third": {"300 K": -707, "600 K": -383, "900 K": -270}}, "undoped_conductivity_over_relaxation_time_1e18_per_ohm_m_s": {"300 K": 2e-06, "600 K": 0.0039, "900 K": 0.061}, "undoped_conductivity_over_relaxation_time_by_axis_1e18_per_ohm_m_s": {"best conducting": {"300 K": 2.9e-06, "600 K": 0.0053, "900 K": 0.08}, "second": {"300 K": 2.3e-06, "600 K": 0.0047, "900 K": 0.077}, "third": {"300 K": 9.4e-07, "600 K": 0.0017, "900 K": 0.025}}, "undoped_carriers_of_each_sign_per_cm3": {"300 K": 6700000000000.0, "600 K": 1.5e+16, "900 K": 2.9e+17}, "fermi_level_below_the_valence_band_top_eV": {"300 K": [-0.05, 0.02, 0.13, null], "600 K": [-0.17, -0.04, 0.12, 0.49], "900 K": [-0.3, -0.13, 0.09, 0.47]}, "conductivity_mass_in_electron_masses": {"300 K": [0.35, 0.37, 0.48, null], "600 K": [0.43, 0.45, 0.51, 0.82], "900 K": [0.5, 0.51, 0.56, 0.87]}, "seebeck_mass_in_electron_masses": {"300 K": [0.45, 0.48, 0.54, null], "600 K": [0.51, 0.51, 0.52, 0.8], "900 K": [0.53, 0.53, 0.54, 0.76]}, "highest_power_factor_over_relaxation_time_1e10_W_per_m_K2_s": {"300 K": 4.0, "600 K": 9.1, "900 K": 15}, "doping_at_that_power_factor_per_cm3": {"300 K": 3e+19, "600 K": 7e+19, "900 K": 1e+20}, "seebeck_coefficient_at_that_power_factor_microvolt_per_K": {"300 K": 131, "600 K": 156, "900 K": 147}, "gap_of_these_bands_eV": 0.67}, "ground_state": {"method": "r²SCAN+rVV10", "program": "dft", "energy_above_hull_meV_per_atom": 0, "magnetic_order": "none"}, "notes_on_the_results": {"notes": ["The bands are r²SCAN's, corrected by a fit to HSE06's own levels at 34 k-points. Near the edges the fit misses a point that is left out of it by about 3 meV, on average.", "The bands have a gap of 0.67 eV, against a gap of 0.49 eV in r²SCAN with spin–orbit coupling. HSE06 was made self-consistent on a thin k-mesh, which can widen a narrow gap by about 0.05 eV.", "The sums count the calculated bands' states within 1.2 eV of the band edges, with BoltzTraP2's limit on the Fermi function's argument (fd._FD_XMAX) set to 60. For the second set, our script finds the mean squared velocity at each energy in bins of 0.005 meV, on up to eight randomly shifted k-meshes.", "BoltzTraP2 interpolated the bands from 914 k-points that symmetry leaves distinct, and misses further points near the edges by about 1 meV. The crystal's lattice planes lie up to 13.3 Å apart, so each k-point near a band edge was put on a line of 16 across the zone, at right angles to those planes. As a check, the sums were repeated with lines of half as many, and with a Fourier series that is smoother from one line to the next, each time with other random shifts. That changes the given tables of Seebeck coefficients and conductivities by 3% or less, with a coefficient's size taken as at least 86 μV/K and at most 500.", "The undoped crystal's own electrons and holes change the coefficient by 10 μV/K or more up to 10¹⁸ per cm³ at 900 K, and the second set's often at heavier doping and lower temperature too. Those values hang on the gap, and on giving electrons and holes the same relaxation time.", "The undoped values hang on the gap, and the coefficient above all on the assumption that electrons and holes have the same relaxation time. At 300 and 600 K they hold only for a perfect crystal, since a real one's defects can outnumber so few carriers.", "A null Seebeck coefficient at one doping is where the Fermi level would lie over 0.5 eV beyond the gap, which wasn't calculated.", "The remaining notes are on the crystal's structure and ground state.", "In r²SCAN+rVV10, a gap as narrow as this crystal's is often half the real one, or less."]}, "run_times": {"this_property": ["r²SCAN single point (20 atoms, 20 k-points): 22 s on 4 vCPUs (AMD EPYC).", "r²SCAN single point (20 atoms, 72 k-points): 13 s on 16 vCPUs (AMD EPYC).", "r²SCAN single point with band energies, 2 runs (20 atoms, 48 k-points): 15 s (bands at 17 k-points) and 23 s (bands at 83 k-points) on 16 vCPUs (AMD EPYC).", "r²SCAN+SOC single point with band energies, 8 runs (20 atoms, 36 k-points): from 31 s (bands at 5 k-points) to 83 s (bands at 57 k-points) on 16 vCPUs (AMD EPYC), summing to 9.2 min.", "Gaussian-process model of a hybrid's correction to the bands, 3 runs: 1 to 2 s each on 4 vCPUs (Intel Xeon), summing to 4 s.", "HSE06+SOC single point with band energies, 5 runs (20 atoms, 6 k-points, bands at 6 k-points, light settings): 88 s to 2.6 min each on 32 vCPUs, summing to 9.4 min.", "r²SCAN+SOC single point with band energies, 12 runs (20 atoms, 36 k-points): from 92 s to 4.7 min (both of those: bands at 55 k-points) on 16 vCPUs (Intel Xeon), summing to 26 min.", "BoltzTraP2, band interpolation and Boltzmann transport, 3 runs (20 atoms, 12 bands): from 14 s (546 irreducible k-points) to 31 s (914 irreducible k-points) on 4 vCPUs (AMD EPYC), summing to 64 s.", "Together these used 15 vCPU-hours."]}}